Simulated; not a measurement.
{"formula": "PtBi4", "space_group": "C2/c", "property": "optical response and colour of a metal", "method": {"name": "r²SCAN+rVV10", "program": "dft", "known_error": "In our tests on 21 metals, its reflectance near 633 nm missed the measured one by 4 percentage points in the median, but by 19 to 28 in copper, TiN and AuAl₂, and in an earlier test by 38 in VN."}, "notes": ["The spectrum is that of independent particles, without local fields or spin–orbit coupling. The free electrons' damping isn't calculated, but taken as 0.1 eV. The transitions between bands are smeared by 0.1 eV, and their lifetimes, which would smooth peaks and dips, are left out.", "A reflectance is a flat surface's at normal incidence, and the colour is that of its mirror reflection in daylight. They and ε are means over polarisations. The film is free-standing and has that mean ε, and the sunlight is AM1.5G. The sphere is far smaller than the wavelength, and a value for a range is a mean over photon energy. The dip is the lowest clear local minimum from 390 to 750 nm, and its place is only rough.", "The lowest plasmon is taken as the first energy at which ε₁ rises through zero with an ε₂ under 2, or under 5 if that zero is sharp. The strongest peak of energy loss can lie far higher. Over 8 eV ε₁ often grazes zero, so the plasmon can be many eV wide, and another zero could have counted. Its energy hasn't been tested against measurement."], "structure": {"cell": {"a": 6.549, "b": 12.928, "c": 7.348, "beta": 100.52}, "sites": [["Pt", "4e", 0, 0.0737, 0.25], ["Bi", "8f", 0.237, 0.4518, 0.4072], ["Bi", "8f", 0.2356, 0.2655, 0.7932]], "relaxed_in": "r²SCAN+rVV10", "starting_structure": "a calculated one from the Alexandria database"}, "values": {"unscreened_plasma_energy_of_free_electrons_eV": 3.27, "least_unscreened_plasma_energy_over_polarisations_eV": 2.92, "polarisation_of_plasmon_and_onset": "in the direction in which the crystal conducts best", "lowest_plasmon_eV": 13.94, "interband_onset_eV": null, "reflectance_percent": {"450 nm": 61, "550 nm": 58, "633 nm": 58, "650 nm": 58}, "permittivity_at_633_nm": {"ε1": -0.93, "ε2": 25}, "dip_in_reflectance": {"wavelength_nm": 600, "reflectance_percent": 57}, "interband_ε2": {"0.5 eV": 57, "0.75 eV": 44, "1 eV": 40, "1.25 eV": 40, "1.5 eV": 34, "2 eV": 25, "3 eV": 17, "5 eV": 5.7}, "plasmonic_quality_−ε1/ε2_at_633_nm": 0.04, "colour_CIELAB": {"L*": 81, "a*": 1, "b*": -3, "C*": 3}, "sunlight_absorbed_by_an_opaque_piece_percent": 39, "daylight_through_a_10_nm_film_percent": 18, "width_of_hyperbolic_range_eV": 0.0, "absorption_of_a_small_sphere_in_water_um2_per_um3": {"400 to 700 nm": 12, "700 to 1350 nm": 3.9}, "mean_interband_ε2_from_800_to_2500_nm": 42}, "ground_state": {"method": "r²SCAN+rVV10", "program": "dft", "energy_above_hull_meV_per_atom": 81, "magnetic_order": "none"}, "notes_on_the_results": {"notes": ["The free electrons' plasma energy is 3.27 eV (3.9 at 44° from c, 2.9 at 34° from a and 2.9 along b). The plasmon is given for light polarised in the direction in which the crystal conducts best. That polarisation's ε₁ first rises through zero at 0.92 eV, but with an ε₂ of 36 that is too damped to count as a plasmon. The lowest zero that is sharp, or has little loss, is the plasmon at 13.94 eV.", "For light polarised in the direction in which the crystal conducts best, the ε₂ of the transitions between bands is already over 1 at 0.3 eV, the lowest energy that is looked at, so no onset is given. A clear window, in which it stays under 1 just above the plasmon, is looked for only where the plasmon lies under 5 eV.", "At 633 nm, by axis, ε is −2.0 + 31i perpendicular to the bc plane, −1.5 + 20i along b and 0.67 + 24i along c. Depending on the polarisation, the reflectance runs from 55 to 62%, a contrast of 6 points by the unrounded values.", "The absorption of a small sphere of it in water has no strong, clear peak between 0.5 and 5 eV, but rises to 88 μm² per μm³ by 5 eV. The sphere's plasmon needs ε₁ near −3.5 and a small ε₂.", "From 1.91 eV to 2.56 eV, ε₁ is negative for one polarisation and positive for another, and that is the widest of several such stretches. But to count as hyperbolic it has to be larger in size than ε₂ in both, and no such range is 0.05 eV wide. Within that stretch it comes nearest at 2.20 eV, where ε is −9.0 + 31i at 31° from a and 3.0 + 21i along b."]}, "run_times": {"this_property": ["r²SCAN+rVV10 single point with independent-particle optics (10 atoms, 240 k-points, 173 bands, k·p interpolation between the k-points): 91 s on 16 vCPUs (AMD EPYC)."]}}